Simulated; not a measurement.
{"formula": "Mg6NiFeO8", "space_group": "Pmmm", "property": "Bader charges", "method": {"name": "r²SCAN+U (U = 2.4 eV on Ni and 2.5 eV on Fe), with Bader's analysis of the density", "program": "our DFT code", "known_error": "In our tests on over 100 crystals, our DFT code's and VASP's mean charges of an element differed by 0.01 e in the median, and by about 0.3 e at most, in perchlorates, where our DFT code's match a calculation with all the electrons."}, "notes": ["Sites are numbered by element in the order of the structure's list, and are given only where an element's atoms differ by 0.05 e or more.", "A Bader charge is not an oxidation state: in a salt it's usually smaller, and in an alloy it also counts how the atoms share the space.", "Our own script averages the atoms' charges, and gives any maximum of the density on a bond between two like atoms of a non-metal or metalloid to those atoms.", "The remaining notes are on the crystal's structure and ground state.", "In our tests on oxides, the gap in r²SCAN with a U missed measured ones by 0.5 eV on average, and was about as often too wide as too narrow.", "r²SCAN+U can choose the wrong magnetic order, or give one to a crystal that really has none.", "With a U, an order of the d orbitals can distort a crystal far more than it really does."], "caution": "The crystal's structure or ground state is in some doubt; see the notes after the results.", "values": {"mean_charges_e": {"Mg": 1.75, "Ni": 1.24, "Fe": 1.39, "O": -1.64}, "charges_of_unlike_sites_e": {"O1": -1.59, "O2": -1.63, "O3": -1.59, "O4": -1.62, "O5": -1.74, "O6": -1.61}, "mean_basin_volumes_Å3": {"Mg": 4.5, "Ni": 8.6, "Fe": 8.8, "O": 13.2}}, "structure": {"cell": {"a": 4.19, "b": 4.235, "c": 8.469}, "sites": [["Mg", "1a", 0, 0, 0], ["Mg", "1c", 0, 0, 0.5], ["Mg", "2r", 0, 0.5, 0.2456], ["Mg", "2s", 0.5, 0, 0.2488], ["Ni", "1f", 0.5, 0.5, 0], ["Fe", "1h", 0.5, 0.5, 0.5], ["O", "1b", 0.5, 0, 0], ["O", "1d", 0.5, 0, 0.5], ["O", "1e", 0, 0.5, 0], ["O", "1g", 0, 0.5, 0.5], ["O", "2q", 0, 0, 0.2504], ["O", "2t", 0.5, 0.5, 0.2443]], "relaxed_in": "r²SCAN+U (U = 2.4 eV on Ni and 2.5 eV on Fe)", "starting_structure": "a calculated one from the Alexandria database"}, "ground_state": {"method": "r²SCAN+U", "program": "our DFT code", "energy_above_hull_meV_per_atom": 18, "magnetic_order": "antiferromagnetic"}, "notes_on_the_results": {"notes": ["The remaining notes are on the crystal's structure and ground state.", "The crystal's structure is within 0.1 Å of space group P4/mmm.", "The crystal's relaxation began in space group P4/mmm with 16 atoms in the primitive cell, and didn't keep that symmetry.", "The lowest calculated mixture of competing phases rests on the fitted energy of Ni, with which that metal's compounds are usually off by 0.1 eV for each of its atoms, and seldom by over 0.3. Alloys and other metal-rich compounds of Ni are left out in r²SCAN+U, and one of them might lower the mixture."]}, "run_times": {"this_property": ["Our DFT code, r²SCAN+U single point with Bader charges (32 atoms, 150 k-points, spin-polarised): 49 s on 16 vCPUs (AMD EPYC)."]}}